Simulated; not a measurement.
{"formula": "K3Cu2HP4O14", "space_group": "P-1", "property": "altermagnetism and spin splitting", "method": {"name": "r²SCAN+U (U = 3 eV on Cu)", "program": "dft", "known_error": "Its classing of a given order agreed with a second analysis for all 137 antiferromagnets in our tests, so it is as sure as the calculated order and structure."}, "notes": ["The remaining notes are on the crystal's structure and ground state.", "In our tests on ten oxides and oxychlorides of divalent Cu, the gap in r²SCAN with a U missed measured ones by 0.4 eV on average, and was from 1.0 too narrow to 0.4 too wide.", "r²SCAN+U can choose the wrong magnetic order, or give one to a crystal that really has none."], "structure": {"cell": {"a": 5.271, "b": 5.534, "c": 12.726, "alpha": 90.58, "beta": 100.43, "gamma": 117.17}, "sites": [["K", "1a", 0, 0, 0], ["K", "2i", 0.2034, 0.8511, 0.5638], ["Cu", "2i", 0.0273, 0.7716, 0.2802], ["H", "1e", 0.5, 0.5, 0], ["P", "2i", 0.4122, 0.4661, 0.3409], ["P", "2i", 0.4391, 0.7062, 0.1482], ["O", "2i", 0.2353, 0.1162, 0.8101], ["O", "2i", 0.2543, 0.3779, 0.6231], ["O", "2i", 0.2561, 0.8397, 0.1694], ["O", "2i", 0.2692, 0.6345, 0.3733], ["O", "2i", 0.2861, 0.1834, 0.3761], ["O", "2i", 0.3445, 0.4343, 0.2106], ["O", "2i", 0.3645, 0.6023, 0.0292]], "relaxed_in": "r²SCAN+U (U = 3 eV on Cu)", "starting_structure": "a calculated one from the Materials Project"}, "values": {"is_altermagnet": false, "largest_spin_moment_within_a_sphere_μB": 0.76}, "ground_state": {"method": "r²SCAN+U", "program": "dft", "energy_above_hull_meV_per_atom": 0, "magnetic_order": "antiferromagnetic"}, "notes_on_the_results": {"notes": ["In the calculated order, spins are opposed in all of the Cu–Cu pairs at 5.27 Å and in all at 5.53 Å. The real crystal's pattern can be another.", "It isn't an altermagnet, since a translation takes one spin's atoms to the other's, which makes the two spins' bands the same at every k-point. None of the orders that were searched is one."]}}